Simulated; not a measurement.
{"formula": "RbSc(SO4)2", "space_group": "P-3m1", "property": "orbital make-up of the electronic states", "method": {"name": "r²SCAN, with Löwdin's projections of the states", "program": "our DFT code", "known_error": "In our tests on 61 crystals, our DFT code and VASP agreed within 0.05 eV on a centre and 1 point on a share nine times in ten, but another choice of orbitals often changes a share by 10 to 60% of itself, and typically moves a centre by 0.1 eV, or by 0.3 for an early metal's d and 0.7 for a metal's p."}, "notes": ["Our DFT code projects the states on free atoms' orbitals, made orthogonal by Löwdin's method, and our own script averages over energy, so counts and shares are approximate.", "A shell's centre is the mean energy of the middle 80% of its filled states, over all its element's atoms, and its marks are the means around their 10% and 90% points. Its count includes its share of the bonds, so a formally empty shell has one too.", "What a shell has below the lowest energy that is counted, as in the 2s bands of N, O and F, is left out, so its count can be short.", "Energies are from the valence-band top, and states are counted down to −12 eV, or −17 for Rb 4p. A shell may have gaps between its marks, so its centre is a mean and needn't be a level. Weight in a distant band can pull a mark far out, and the centre too.", "The shares of the highest filled and the lowest empty state are means over any states that are degenerate with them. Those within 0.3 eV can differ, since a flatter band nearby can outweigh that state.", "The rest of the states lies in shells that aren't named, such as most elements' outer s, or in no orbital, as between the atoms. Most metals' empty p shells aren't projected on, so their neighbours' counts and shares take in part of that weight.", "The d shell of Sc is wide enough to take in part of the neighbours' states, so its weight in the filled states can be too high.", "These states are calculated without spin–orbit coupling, which would split Rb 4p.", "The remaining notes are on the crystal's structure and ground state.", "The gap in r²SCAN is typically 20 to 30% too narrow, by our tests."], "values": {"filled_shells": {"Rb 4p": {"electrons_per_atom": 6.0, "centre_eV": -7.89, "lower_mark_eV": -8.0, "upper_mark_eV": -7.8}, "Sc 3d": {"electrons_per_atom": 1.2, "centre_eV": -4.12, "lower_mark_eV": -8.4, "upper_mark_eV": -0.8}, "S 3p": {"electrons_per_atom": 1.2, "centre_eV": -6.05, "lower_mark_eV": -7.0, "upper_mark_eV": -3.4}, "O 2p": {"electrons_per_atom": 4.9, "centre_eV": -2.74, "lower_mark_eV": -6.9, "upper_mark_eV": -0.2}}, "shares_within_0.3_eV_of_the_valence_band_top_percent": {"O 2p": 99, "the rest": 1}, "shares_within_0.3_eV_of_the_conduction_band_bottom_percent": {"Sc 3d": 86, "S 3p": 5, "O 2p": 5, "the rest": 5}, "shares_of_the_highest_filled_state_percent": {"O 2p": 98, "Sc 3d": 1, "the rest": 1}, "shares_of_the_lowest_empty_state_percent": {"Sc 3d": 85, "S 3p": 6, "O 2p": 3, "the rest": 6}}, "structure": {"cell": {"a": 5.261, "c": 7.979}, "sites": [["Rb", "1a", 0, 0, 0], ["Sc", "1b", 0, 0, 0.5], ["S", "2d", "1/3", "2/3", 0.2777], ["O", "2d", "1/3", "2/3", 0.0965], ["O", "6i", 0.1809, 0.8191, 0.343]], "relaxed_in": "r²SCAN", "starting_structure": "a calculated one from the Materials Cloud three-dimensional crystals database, as copied in the data set Massive Atomic Diversity"}, "ground_state": {"method": "r²SCAN", "program": "our DFT code", "energy_above_hull_meV_per_atom": 10, "magnetic_order": "none"}, "notes_on_the_results": {"notes": ["The highest energy at which Rb 4p holds most of the states is −7.75 eV, and the next band begins 0.55 eV above that.", "The remaining notes are on the crystal's structure and ground state.", "The crystal lies 10 meV per atom above another structure of this formula, one from OQMD in space group P-3."]}, "run_times": {"this_property": ["Our DFT code, r²SCAN single point with density of states (12 atoms, 144 k-points, 1,008-point k-mesh for the density of states): 11 s on 16 vCPUs (AMD EPYC)."]}}